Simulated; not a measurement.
{"formula": "Ba2Zn3Al4Sn", "space_group": "P-4m2", "property": "relaxed structure and formation energy", "method": {"name": "r²SCAN", "program": "dft", "known_error": "On alloys and other crystals with few anions or none in our tests, it missed measured formation enthalpies by 0.05 eV per atom and volumes by 1.5% on average. Its competing phases and elements may have used any of our builds. Put on one zero, their energies agreed within 0.13 meV per atom in nine of ten, but about one magnetic run in fifty ended in another state."}, "notes": ["A learned potential took the relaxation's first steps, and DFT finished it. No distortion of lower symmetry was looked for, except any that an order of spins or orbitals brings, so the crystal may be unstable against one.", "The values with spin–orbit coupling rest on a further run, with no atom moved. All the others leave it out.", "The hull is built from a list of measured and predicted phases of these elements, in the same method. Most of those were relaxed by a learned potential and then loosely by DFT, which in a few left the potential's cell as it was.", "The states at the Fermi level are averaged over about 0.1 eV.", "A label such as Zn1 counts that element's sites, in the structure's order.", "The formation energy is relative to bcc Ba, hcp Zn, fcc Al and grey Sn.", "Our list of phases has no other structure of this formula, so none was compared.", "r²SCAN puts grey tin, the reference for Sn, about 0.1 eV per atom too far below white tin, the metal (against the real difference in Mehl et al., arXiv:2010.07168). So a metal's formation energy can be about 0.1 eV too high for each Sn atom, as our fit to measured intermetallics also finds, with a wide scatter. That changes its energy above the hull only where elemental Sn is a competing phase."], "values": {"formation_energy_eV_per_atom": -0.297, "energy_above_hull_meV_per_atom": 59, "cohesive_energy_eV_per_atom": 2.91, "band_gap_eV": 0.0, "states_at_fermi_level_per_eV_per_atom": 0.37, "unenhanced_sommerfeld_coefficient_mJ_per_K2_per_mol_of_atoms": 0.87, "density_g_per_cm3": 4.97, "volume_Å3_per_atom": 23.31, "magnetic_order": "none", "formation_energy_with_spin_orbit_eV_per_atom": -0.297, "band_gap_with_spin_orbit_eV": 0.0, "states_at_fermi_level_with_spin_orbit_per_eV_per_atom": 0.37, "dimensions_of_bonding": 3, "is_polar": false, "nearest_neighbours_Å": {"Zn–Al": 2.65, "Al–Sn": 2.77, "Ba–Al": 3.45}, "neighbours": {"Ba": "8 Al (4 at 3.45 and 4 at 3.60 Å), 6 Zn (4 at 3.48 and 2 at 3.67 Å) and 2 Sn at 3.67 Å", "Zn1": "4 Al at 2.77 Å, 4 Sn at 3.20 Å and 4 Ba at 3.67 Å [distorted cuboctahedron]", "Zn2": "5 Al (1 at 2.65 and 4 at 2.68 Å) and 4 Ba at 3.48 Å", "Al1 and Al2": "4 Zn at 2.68 Å, 4 Al at 3.20 Å and 4 Ba at 3.60 Å [distorted cuboctahedron]", "Al3": "3 Zn (1 at 2.65 and 2 at 2.77 Å), 2 Sn at 2.77 Å and 4 Ba at 3.45 Å", "Sn": "4 Al at 2.77 Å, 4 Zn at 3.20 Å and 4 Ba at 3.67 Å [distorted cuboctahedron]"}, "lowest_mixture_of_other_formulas": [{"formula": "BaAl4", "space_group": "I4/mmm", "share_of_atoms": 0.423, "formation_energy_eV_per_atom": -0.28, "structure_is_from": "the Materials Project"}, {"formula": "BaZnSn", "space_group": "P6_3/mmc", "share_of_atoms": 0.3, "formation_energy_eV_per_atom": -0.636, "structure_is_from": "the Materials Project"}, {"formula": "BaZn13", "space_group": "Fm-3c", "share_of_atoms": 0.215, "formation_energy_eV_per_atom": -0.216, "structure_is_from": "the Materials Project"}, {"formula": "Al", "share_of_atoms": 0.061}], "energy_above_that_mixture_meV_per_atom": 59}, "structure": {"cell": {"a": 4.531, "c": 11.352}, "sites": [["Ba", "2g", 0, 0.5, 0.254], ["Zn", "1a", 0, 0, 0], ["Zn", "2g", 0, 0.5, 0.6262], ["Al", "1c", 0.5, 0.5, 0.5], ["Al", "1d", 0, 0, 0.5], ["Al", "2g", 0, 0.5, 0.8594], ["Sn", "1b", 0.5, 0.5, 0]], "relaxed_in": "r²SCAN", "before_relaxation": {"source": "a calculated one from the Alexandria database", "space_group": "P-4m2", "cell": {"a": 4.563, "c": 11.374}, "sites": [["Ba", "2g", 0, 0.5, 0.2545], ["Zn", "1a", 0, 0, 0], ["Zn", "2g", 0, 0.5, 0.6258], ["Al", "1c", 0.5, 0.5, 0.5], ["Al", "1d", 0, 0, 0.5], ["Al", "2g", 0, 0.5, 0.8582], ["Sn", "1b", 0.5, 0.5, 0]]}}, "notes_on_the_results": {"notes": ["No lower state came from starting with parallel spins."]}, "run_times": {"relaxation_and_ground_state": ["The learned potential PET-MAD, first guess at the structure, which DFT may not use (10 atoms): 13 s on 4 vCPUs (AMD EPYC).", "r²SCAN single point, 5 runs (10 atoms): from 11 s (128 k-points, light settings) to 19 s (384 k-points) on 4 vCPUs (AMD EPYC), summing to 76 s.", "r²SCAN relaxation, 2 runs (10 atoms, 5 steps): 11 s (192 k-points) and 12 s (384 k-points) on 16 vCPUs (AMD EPYC).", "r²SCAN single point with band energies (10 atoms, 196 k-points, bands at 93 k-points): 10 s on 16 vCPUs (AMD EPYC).", "r²SCAN single point with density of states (10 atoms, 147 k-points, 1,176-point k-mesh for the density of states): 8 s on 16 vCPUs (AMD EPYC).", "r²SCAN+SOC single point with density of states (10 atoms, 147 k-points, 1,176-point k-mesh for the density of states): 29 s on 16 vCPUs (AMD EPYC).", "Together these used 25 vCPU-minutes."]}}